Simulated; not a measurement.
{"material": "amorphous SiO₂/largely crystalline HfO₂ with an oxide layer of 75% Ac and 25% Sr", "family": "dipole layers between amorphous silica and largely crystalline hafnia", "design": {"dopant": "Ac", "codopant": "Sr", "share": 25}, "added_cations_1e14_per_cm2": {"Ac": 5.44, "Sr": 1.81}, "method": "Learned potentials made this structure. NEP89 quenched the two films, and PET-MAD relaxed them, and then, with every mass set to 25 u, melted the middle of the stack at 5000 K, held it at 3200 K for 4.5 ps, cooled it to 1400 K in 9 ps and then to 100 K, and relaxed it. r²SCAN at 500 eV (PAW, Γ point, dipole correction) then relaxed it for up to 12 steps, towards 0.12 eV/Å. Atoms tagged 0 stayed where the potentials put them, and those tagged 2 moved as one body. The undoped stacks' and crystalline oxides' values were calculated beforehand in the DFT code, with the same PAW files. A threshold shift is the vacuum step of a blank, which is the same stack with a layer of HfO₂, less this stack's.", "check_against_measurements": "This method missed its check: for six elements, differences between mean shifts were 0.32 V off, where 0.25 was allowed and predicting no change gives 0.44. That supports a large change's direction, and not its size. The other quantities are unchecked. No measured shift was compared for Ac. Measured with Sr alone, in other stacks: the most negative of five caps of unknown dose (Kirsch et al., Applied Physics Letters, 2008), whose shifts were 0.25 to 0.6 V in size (Sivasubramani et al., VLSI Symposium 2007).", "limits": "There is no silicon channel, gate metal or fixed charge, and the layer was put at the interface by hand. The potentials have no explicit long-range electrostatics. PET-MAD's energies favour large dipoles more than r²SCAN's do, so it probably exaggerates differences between layers. The slab's free faces can set its gap. The melt's height is fixed by an assumed volume for each oxide, which the added thickness mostly repeats.", "note": "This is one small glass. Its step scatters from glass to glass by 0.6 to 1.2 V, depending on the layer, so only the mean of many is a prediction. A state's shares are as the DFT code divides it among the atoms, and another division would give other shares.", "zero_of_the_shifts": "The blank only adds HfO₂ to HfO₂, which should shift nothing, yet its vacuum step lies 0.26 ± 0.05 V from that of the stack with no layer, for an unknown cause. So the zero of these shifts is unsure by about that much, and those from the blank were mostly more negative than the measured ones.", "threshold_shift_of_all_cells_V": {"mean": -0.721, "standard_error": 0.079, "cells": 128, "mean_from_the_stack_with_no_layer": -0.456}, "r2SCAN": {"vacuum_step_hafnia_less_silica_eV": -0.562, "slab_gap_eV": 4.088, "highest_filled_state_shares": {"Si": 0.01, "O": 0.95, "Hf": 0.0, "Sr": 0.02, "Ac": 0.01}, "lowest_empty_state_shares": {"Si": 0.0, "O": 0.4, "Hf": 0.6, "Sr": 0.0, "Ac": 0.0}, "threshold_shift_V": -0.705, "largest_force_left_eV_per_angstrom": 0.25, "dopants": {"Ac": {"effective_coordination_number": 5.39, "oxygen_bond_angstrom": 2.532, "share_of_its_oxygens_on_Si": 0.52, "share_of_its_oxygens_on_Hf": 0.52}, "Sr": {"effective_coordination_number": 5.55, "oxygen_bond_angstrom": 2.557, "share_of_its_oxygens_on_Si": 0.2, "share_of_its_oxygens_on_Hf": 0.7}}, "Si_O_Si_bridges": 43, "oxygens_on_one_Si": 10, "O_O_bonds": 0}, "structure_from_the_learned_potentials": {"cell_angstrom": [10.5, 10.5, 30.0], "elements": "Si O Si O O O O O O Si O O Si O O O Si O O O Si O O O Si O O O O O Si O Si Si Si Si Si Si O O O O O Si Si O O O Si O O Si O Si Si O O Si O Si O O O O Si O O O O O Si O O O O Hf O O O O Hf O O Hf O Hf Hf O O O O O Hf O Hf O Hf O Hf Hf Hf O Hf O Hf O Hf O Hf O O Hf O O Hf O Hf O O O O O O Hf Hf Hf Hf O O O O Hf O O O O O O O O O Hf O O O Sr Ac O O Ac O O Sr Ac O O Ac O O O Ac Ac O", "tags": "1101011001111011100000001111101011110001110010010010100110011011100100011222211212221212111121121112121222112221121122111211122112222222111122121111111111111111111", "positions_angstrom": [[7.513, 3.458, 14.9], [8.7, 4.558, 14.779], [9.562, 9.841, 6.692], [1.957, 7.99, 14.526], [8.583, 8.67, 6.084], [1.108, 1.578, 12.274], [9.987, 10.052, 10.832], [3.155, 3.699, 8.248], [9.185, 4.072, 5.988], [3.546, 5.755, 11.734], [1.562, 2.842, 10.061], [1.817, 0.302, 9.893], [7.758, 8.016, 9.855], [2.905, 9.26, 7.98], [3.876, 9.34, 10.418], [6.506, 3.251, 10.645], [2.512, 9.391, 9.541], [1.441, 1.63, 7.683], [7.373, 2.01, 6.167], [2.531, 6.176, 7.698], [7.741, 3.559, 6.619], [5.068, 5.57, 7.977], [2.299, 7.861, 5.757], [6.284, 1.317, 8.439], [2.01, 1.487, 10.957], [0.222, 8.162, 12.464], [7.458, 9.51, 10.379], [3.573, 4.375, 12.511], [8.143, 0.02, 12.582], [8.574, 0.166, 7.709], [6.307, 6.759, 12.032], [7.752, 3.458, 8.274], [3.999, 10.242, 11.785], [7.159, 2.408, 9.396], [7.341, 3.818, 11.986], [6.858, 9.678, 13.127], [7.122, 0.737, 7.182], [2.515, 6.272, 6.08], [0.587, 4.054, 7.703], [3.591, 1.318, 11.438], [7.01, 2.932, 13.337], [3.531, 5.599, 10.116], [2.121, 0.061, 5.779], [1.067, 1.28, 6.114], [0.012, 8.517, 10.868], [4.037, 5.784, 5.603], [10.129, 0.573, 5.78], [1.38, 8.316, 10.037], [3.575, 5.255, 8.532], [0.416, 9.106, 7.204], [6.754, 5.291, 12.46], [7.108, 8.424, 6.783], [0.453, 5.957, 13.956], [5.492, 5.781, 6.417], [1.964, 9.177, 6.654], [6.736, 6.971, 10.513], [5.525, 10.164, 12.333], [1.657, 3.068, 8.42], [7.347, 8.009, 8.343], [1.268, 7.203, 13.317], [9.3, 7.622, 10.234], [6.373, 9.893, 6.624], [4.697, 6.838, 12.25], [2.155, 6.507, 12.141], [8.482, 0.113, 10.972], [0.985, 2.749, 5.405], [1.237, 5.369, 5.532], [8.281, 1.51, 10.215], [6.233, 7.219, 6.151], [6.572, 4.59, 6.091], [0.334, 4.105, 6.102], [8.887, 3.924, 11.675], [3.121, 5.048, 16.383], [2.202, 8.14, 22.774], [0.439, 3.206, 24.589], [3.951, 7.026, 23.061], [5.696, 5.62, 22.575], [5.828, 9.011, 19.91], [0.111, 6.39, 16.585], [7.455, 0.4, 24.526], [5.626, 0.451, 20.312], [3.947, 3.21, 24.588], [0.445, 0.398, 24.532], [3.944, 1.775, 23.063], [0.467, 1.788, 20.876], [0.451, 7.023, 23.068], [9.038, 5.67, 20.461], [7.443, 3.209, 24.585], [6.115, 4.069, 15.504], [10.056, 4.395, 19.466], [8.49, 9.622, 19.045], [1.718, 10.252, 16.928], [9.193, 4.359, 24.162], [7.429, 4.407, 20.108], [5.787, 5.429, 20.414], [2.189, 0.363, 22.578], [9.28, 0.448, 20.296], [3.97, 6.72, 20.886], [3.264, 3.766, 17.999], [2.193, 4.358, 24.163], [2.167, 0.547, 20.462], [5.695, 2.891, 22.768], [1.222, 4.91, 15.827], [3.943, 5.65, 24.529], [0.441, 1.773, 23.06], [3.957, 8.458, 24.589], [7.381, 7.938, 18.909], [0.38, 6.715, 20.966], [5.696, 4.36, 24.157], [7.45, 8.459, 24.587], [5.701, 8.143, 22.766], [3.576, 0.452, 17.393], [2.144, 4.144, 19.715], [9.194, 5.619, 22.582], [2.106, 5.925, 20.456], [3.987, 1.456, 20.994], [9.204, 9.611, 24.158], [9.204, 8.141, 22.774], [4.84, 4.161, 19.151], [1.147, 3.524, 17.234], [0.557, 9.851, 20.063], [0.456, 8.456, 24.595], [7.895, 2.212, 15.839], [4.193, 8.03, 18.993], [0.465, 2.815, 18.975], [7.446, 1.775, 23.056], [5.704, 9.608, 24.158], [7.343, 6.885, 20.921], [9.85, 9.229, 15.644], [5.698, 0.366, 22.575], [7.442, 5.652, 24.535], [7.451, 7.026, 23.062], [3.947, 0.4, 24.531], [2.192, 2.887, 22.777], [9.199, 0.366, 22.571], [2.187, 5.615, 22.579], [9.381, 1.636, 18.678], [5.573, 0.926, 18.396], [4.306, 8.908, 17.196], [7.412, 1.268, 20.828], [0.445, 5.648, 24.54], [2.202, 9.609, 24.163], [5.704, 6.664, 18.789], [9.193, 2.893, 22.769], [9.074, 6.916, 18.921], [7.909, 0.005, 16.644], [8.741, 6.988, 15.265], [7.406, 8.01, 16.944], [2.369, 1.734, 18.774], [1.112, 10.467, 14.606], [3.022, 9.694, 12.916], [2.391, 7.085, 18.822], [6.848, 3.071, 18.02], [0.557, 3.962, 12.42], [1.593, 3.42, 14.478], [6.973, 7.979, 12.931], [0.417, 8.441, 17.965], [3.691, 0.353, 15.309], [4.043, 2.406, 16.833], [3.391, 9.853, 19.435], [4.201, 3.002, 14.474], [4.354, 8.636, 14.848], [6.608, 9.776, 14.684]]}, "structure_after_r2SCAN": {"cell_angstrom": [10.5, 10.5, 30.0], "elements": "Si O Si O O O O O O Si O O Si O O O Si O O O Si O O O Si O O O O O Si O Si Si Si Si Si Si O O O O O Si Si O O O Si O O Si O Si Si O O Si O Si O O O O Si O O O O O Si O O O O Hf O O O O Hf O O Hf O Hf Hf O O O O O Hf O Hf O Hf O Hf Hf Hf O Hf O Hf O Hf O Hf O O Hf O O Hf O Hf O O O O O O Hf Hf Hf Hf O O O O Hf O O O O O O O O O Hf O O O Sr Ac O O Ac O O Sr Ac O O Ac O O O Ac Ac O", "tags": "1101011001111011100000001111101011110001110010010010100110011011100100011222211212221212111121121112121222112221121122111211122112222222111122121111111111111111111", "positions_angstrom": [[7.004, 3.599, 14.932], [8.45, 4.389, 14.989], [9.562, 9.841, 6.692], [1.684, 7.947, 14.474], [8.583, 8.67, 6.084], [0.926, 1.507, 12.197], [9.856, 10.066, 10.735], [3.155, 3.699, 8.248], [9.185, 4.072, 5.988], [3.327, 5.742, 11.72], [1.491, 2.813, 10.026], [1.67, 0.252, 9.825], [7.612, 8.042, 9.883], [2.905, 9.26, 7.98], [3.71, 9.259, 10.428], [6.371, 3.308, 10.6], [2.388, 9.342, 9.52], [1.441, 1.63, 7.683], [7.373, 2.01, 6.167], [2.531, 6.176, 7.698], [7.741, 3.559, 6.619], [5.068, 5.57, 7.977], [2.299, 7.861, 5.757], [6.284, 1.317, 8.439], [1.856, 1.421, 10.912], [0.123, 8.28, 12.406], [7.358, 9.565, 10.306], [3.283, 4.326, 12.429], [8.015, 0.024, 12.564], [8.574, 0.166, 7.709], [6.074, 6.84, 12.02], [7.752, 3.458, 8.274], [3.917, 10.246, 11.729], [7.098, 2.444, 9.409], [7.137, 3.885, 11.995], [6.604, 9.816, 13.022], [7.122, 0.737, 7.182], [2.515, 6.272, 6.08], [0.587, 4.054, 7.703], [3.429, 1.283, 11.35], [6.71, 3.047, 13.335], [3.44, 5.63, 10.096], [2.121, 0.061, 5.779], [1.067, 1.28, 6.114], [-0.13, 8.533, 10.812], [4.037, 5.784, 5.603], [10.129, 0.573, 5.78], [1.208, 8.274, 9.934], [3.575, 5.255, 8.532], [0.416, 9.106, 7.204], [6.686, 5.43, 12.442], [7.108, 8.424, 6.783], [-0.022, 5.995, 13.788], [5.492, 5.781, 6.417], [1.964, 9.177, 6.654], [6.478, 7.092, 10.497], [5.506, 10.34, 11.971], [1.657, 3.068, 8.42], [7.347, 8.009, 8.343], [0.975, 7.159, 13.286], [9.13, 7.597, 10.299], [6.373, 9.893, 6.624], [4.474, 6.787, 12.273], [1.899, 6.455, 12.11], [8.367, 0.138, 10.956], [0.985, 2.749, 5.405], [1.237, 5.369, 5.532], [8.205, 1.558, 10.234], [6.233, 7.219, 6.151], [6.572, 4.59, 6.091], [0.334, 4.105, 6.102], [8.681, 3.925, 11.69], [2.064, 5.055, 16.466], [1.159, 8.172, 22.665], [-0.604, 3.238, 24.48], [2.908, 7.058, 22.952], [4.654, 5.651, 22.466], [4.89, 9.02, 19.834], [-0.648, 6.393, 16.48], [6.412, 0.431, 24.417], [4.574, 0.434, 20.265], [2.904, 3.242, 24.479], [-0.597, 0.429, 24.423], [2.902, 1.807, 22.954], [-0.588, 1.846, 20.762], [-0.592, 7.055, 22.959], [7.993, 5.722, 20.281], [6.4, 3.241, 24.476], [5.713, 4.559, 15.263], [8.771, 4.354, 19.146], [7.556, 9.604, 18.897], [0.883, 10.296, 16.849], [8.15, 4.391, 24.053], [6.37, 4.433, 20.153], [4.761, 5.512, 20.328], [1.146, 0.395, 22.468], [8.272, 0.442, 20.18], [2.964, 6.777, 20.817], [2.232, 3.767, 17.954], [1.15, 4.39, 24.054], [1.152, 0.626, 20.351], [4.652, 2.922, 22.658], [0.213, 4.775, 15.683], [2.901, 5.682, 24.42], [-0.602, 1.804, 22.951], [2.914, 8.49, 24.48], [6.347, 8.012, 18.65], [-0.669, 6.702, 20.815], [4.653, 4.392, 24.048], [6.408, 8.491, 24.478], [4.659, 8.175, 22.657], [2.718, 0.521, 17.328], [0.953, 4.225, 19.587], [8.151, 5.651, 22.473], [1.098, 5.976, 20.355], [2.958, 1.539, 20.916], [8.161, 9.643, 24.049], [8.162, 8.172, 22.665], [3.749, 4.23, 19.18], [0.133, 3.368, 17.08], [-0.439, 9.898, 19.995], [-0.587, 8.488, 24.486], [6.903, 2.343, 15.928], [3.212, 8.078, 18.968], [-0.605, 2.862, 18.841], [6.403, 1.807, 22.947], [4.661, 9.64, 24.049], [6.357, 6.943, 20.798], [9.119, 9.089, 15.534], [4.656, 0.398, 22.466], [6.399, 5.683, 24.426], [6.408, 7.058, 22.953], [2.905, 0.431, 24.422], [1.149, 2.919, 22.668], [8.157, 0.398, 22.462], [1.144, 5.646, 22.47], [8.36, 1.595, 18.552], [4.608, 0.937, 18.384], [3.413, 8.997, 17.233], [6.386, 1.274, 20.723], [-0.598, 5.68, 24.43], [1.16, 9.64, 24.054], [4.699, 6.7, 18.657], [8.15, 2.925, 22.66], [7.953, 6.876, 18.637], [7.383, 0.108, 16.498], [7.947, 6.91, 15.236], [6.293, 8.191, 16.675], [1.396, 1.782, 18.692], [0.67, 10.301, 14.451], [3.1, 9.689, 12.958], [1.422, 7.136, 18.765], [5.95, 3.022, 18.152], [0.414, 3.992, 12.221], [1.148, 3.445, 14.366], [6.671, 8.092, 12.93], [-0.457, 8.448, 17.848], [3.016, 0.417, 15.336], [3.275, 2.519, 16.852], [2.459, 9.883, 19.514], [3.65, 3.049, 14.544], [4.094, 8.661, 14.994], [6.125, 10.07, 14.498]]}, "run_times": ["melt and quench of 2 cells with the learned potential PET-MAD, 64 runs (163 atoms): 2,123 to 6,211 s each on 4 vCPUs (AMD EPYC, Intel Xeon).", "r²SCAN relaxation, 128 runs (163 atoms): 343 to 2,501 s each on 16 vCPUs (AMD EPYC, Intel Xeon).", "HSE06 single point, 4 runs (163 atoms): 776 to 2,224 s each on 16 vCPUs (AMD EPYC, Intel Xeon)."]}